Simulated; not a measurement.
{"formula": "Ti5MnRu6", "space_group": "Immm", "property": "magnetic moments under pressure", "method": {"name": "r²SCAN, from cells of slightly less and more volume with the shape and atoms relaxed, at 0 K", "program": "dft", "known_error": "In our tests of r²SCAN on three strongly magnetic metals, the net moment's fall with pressure was within 12% of the measured one in two of them, but three times too small in YFe₂, and in 29 crystals whose d ln m/d ln V was 1 or more, another meta-GGA found no magnetic order in half, and typically differed by a factor of two in the rest."}, "notes": ["The remaining notes are on the crystal's structure and ground state.", "r²SCAN can give a metal moments that are too large, or that the real one lacks, and can choose the wrong order."], "structure": {"cell": {"a": 4.32, "b": 6.133, "c": 12.944}, "sites": [["Ti", "2a", 0, 0, 0], ["Ti", "4i", 0, 0, 0.3388], ["Ti", "4j", 0.5, 0, 0.1682], ["Mn", "2d", 0.5, 0, 0.5], ["Ru", "4h", 0, 0.2558, 0.5], ["Ru", "8l", 0, 0.2481, 0.1681]], "relaxed_in": "r²SCAN", "starting_structure": "a calculated one from the Alexandria database"}, "values": {"log_moment_slope_with_log_volume": 0.54, "hydrostatic_bulk_modulus_GPa": 222}, "ground_state": {"method": "r²SCAN", "program": "dft", "energy_above_hull_meV_per_atom": 4, "magnetic_order": "ferromagnetic"}, "notes_on_the_results": {"notes": ["With 2% less and more volume (steps of 0.02 in ln V), and the shape and atoms relaxed, in the same magnetic order, the pressure changes by +4.63 and −4.26 GPa, which is a bulk modulus of 222 GPa. Each 1% of volume changes a by 0.33%, b by 0.34% and c by 0.33%.", "The integral of the spin density's size, which is 0.41 μB per atom, changes by −1.06% when squeezed and by +1.10% when stretched, so d ln m/d ln V is 0.54. The net moment changes by −0.038 and +0.030 μB per formula unit."]}, "run_times": {"this_property": ["r²SCAN relaxation in a fixed cell, 6 runs (12 atoms, 540 k-points, spin-polarised): from 51 s (2 steps) to 71 s (3 steps) on 16 vCPUs (Intel Xeon), summing to 6.5 min."]}}